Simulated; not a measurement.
{"formula": "Sr2Rh3As4", "space_group": "P4mm", "property": "electric field gradients and quadrupole couplings", "method": {"name": "r²SCAN", "program": "dft", "known_error": "In our tests on 74 crystals, 83 quadrupole couplings of various elements lay typically 10% from the measured ones, and within 25% four times in five, though small ones can be far off."}, "notes": ["The gradients are for atoms at rest. Vzz is the tensor's principal value of largest size. A coupling is the size of eQVzz/h, for the isotope's tabulated quadrupole moment Q (Stone, IAEA, INDC(NDS)-0833, 2021). A site's number counts its element's sites in the structure's order."], "caution": "Some of these results are doubtful; see the notes after them.", "structure": {"cell": {"a": 4.211, "c": 10.326}, "sites": [["Sr", "1a", 0, 0, 0], ["Sr", "1b", 0.5, 0.5, 0.4757], ["Rh", "1a", 0, 0, 0.3521], ["Rh", "2c", 0.5, 0, 0.7301], ["As", "1a", 0, 0, 0.5933], ["As", "1b", 0.5, 0.5, 0.8543], ["As", "2c", 0.5, 0, 0.2301]], "relaxed_in": "r²SCAN", "starting_structure": "a calculated one, made by putting other elements into a structure from the Materials Project or the Crystallography Open Database and relaxing it with the learned potential PET-OMat"}, "values": {"sites": {"Sr1": {"Vzz_1e21_V_per_m2": -2.68, "asymmetry": 0.0, "isotope": "87Sr", "quadrupole_coupling_size_MHz": 19.8, "highest_NQR_line_MHz": 3.29}, "Sr2": {"Vzz_1e21_V_per_m2": 0.08, "asymmetry": 0.0, "isotope": "87Sr", "quadrupole_coupling_size_MHz": 0.565, "highest_NQR_line_MHz": 0.094}, "Rh1": {"Vzz_1e21_V_per_m2": -3.28, "asymmetry": 0.0}, "Rh2": {"Vzz_1e21_V_per_m2": 1.45, "asymmetry": 0.31}, "As1": {"Vzz_1e21_V_per_m2": -2.72, "asymmetry": 0.0, "Vzz_axis": "along c (towards a neighbouring Rh)", "isotope": "75As", "quadrupole_coupling_size_MHz": 20.5, "highest_NQR_line_MHz": 10.2}, "As2": {"Vzz_1e21_V_per_m2": -3.79, "asymmetry": 0.0, "Vzz_axis": "along c", "isotope": "75As", "quadrupole_coupling_size_MHz": 28.5, "highest_NQR_line_MHz": 14.3}, "As3": {"Vzz_1e21_V_per_m2": -21.2, "asymmetry": 0.62, "Vzz_axis": "along c", "isotope": "75As", "quadrupole_coupling_size_MHz": 159, "highest_NQR_line_MHz": 84.7}}}, "ground_state": {"method": "r²SCAN", "program": "dft", "energy_above_hull_meV_per_atom": 55, "magnetic_order": "none"}, "notes_on_the_results": {"notes": ["By Löwdin's projections, As1's p orbital along the axis of Vzz holds 1.18 electrons, and the two across it 1.17 each on average; As2's p orbital along the axis of Vzz holds 1.22 electrons, and the two across it 1.18 each on average; As3's p orbital along the axis of Vzz holds 1.36 electrons, and the two across it 1.04 each on average. These counts move charge from anions to cations, so they compare only between sites with like neighbours, and to about 0.03 electron. In our tests such counts followed large changes of a gradient, but not always those of about 10%.", "At Sr1, Sr2, Rh1 and Rh2, a coarser mesh of k-points may change the gradient by up to a quarter, or by 0.04 × 10²¹ V/m² where it is small."]}, "run_times": {"this_property": ["r²SCAN single point with electric field gradients (9 atoms, 2,250 k-points): 30 s on 16 vCPUs (AMD EPYC).", "r²SCAN single point with electric field gradients (9 atoms, 968 k-points): 50 s on 4 vCPUs (AMD EPYC).", "r²SCAN single point (9 atoms, 486 k-points): 47 s on 4 vCPUs (AMD EPYC).", "Together these used 14 vCPU-minutes."]}}